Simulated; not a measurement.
{"formula": "YGaS3", "space_group": "Ama2", "property": "band gap under pressure", "method": {"name": "r²SCAN+rVV10, from cells of slightly less and more volume with the shape and atoms relaxed, at 0 K", "program": "dft", "known_error": "In our tests of r²SCAN on nine mostly stiff crystals without moments, the gap's dE/d ln V was on average 1.0 eV from the measured one and its dE/dP 7 meV per GPa, though a soft crystal's error per GPa can be many times that."}, "notes": ["Its molecules, chains or layers are only weakly bound to one another, so the modulus, and any slope per GPa, is rough.", "The remaining notes are on the crystal's structure and ground state.", "The gap in r²SCAN+rVV10 is typically 20 to 30% too narrow, by our tests."], "caution": "Some of these results are doubtful; see the notes after them.", "values": {"gap_slope_with_pressure_meV_per_GPa": -138, "gap_slope_with_log_volume_eV": 2.96, "least_direct_gap_slope_with_log_volume_eV": 2.96, "hydrostatic_bulk_modulus_GPa": 21.5}, "structure": {"cell": {"a": 3.861, "b": 20.722, "c": 6.328}, "sites": [["Y", "4b", 0.25, 0.1698, 0], ["Ga", "4b", 0.25, 0.3834, 0.0646], ["S", "4b", 0.25, 0.0713, 0.7063], ["S", "4b", 0.25, 0.2822, 0.2301], ["S", "4b", 0.25, 0.39, 0.7133]], "relaxed_in": "r²SCAN+rVV10", "starting_structure": "a calculated one from the Alexandria database"}, "ground_state": {"method": "r²SCAN+rVV10", "program": "dft", "energy_above_hull_meV_per_atom": 63, "band_gap_eV": 2.21, "magnetic_order": "none"}, "notes_on_the_results": {"notes": ["With 2% less and more volume (steps of 0.02 in ln V), and the shape and atoms relaxed, the pressure changes by +0.49 and −0.37 GPa, which is a bulk modulus of 21.5 GPa. Each 1% of volume changes a by 0.06%, b by 0.75% and c by 0.19%.", "The r²SCAN+rVV10 gap changes by −60 meV when squeezed and by +58 meV when stretched, so dE/d ln V is 2.96 eV and dE/dP is −137.8 meV per GPa.", "The gap stays direct, so the least direct gap has nearly the same slope.", "In this method a strain lowers the structure's energy, so it is mechanically unstable, and these results are for it with its symmetry kept."]}, "run_times": {"this_property": ["r²SCAN+rVV10 relaxation in a fixed cell, 8 runs (10 atoms, 144 k-points): from 11 s (2 steps) to 29 s (6 steps) on 16 vCPUs (AMD EPYC), summing to 2.4 min.", "r²SCAN+rVV10 single point with band energies, 3 runs (10 atoms, 36 k-points, bands at 38 k-points): 16 to 19 s each on 4 vCPUs (AMD EPYC), summing to 51 s.", "Together these used 42 vCPU-minutes."]}}